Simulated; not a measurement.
{"formula": "La3IrAl3Si2", "space_group": "P-62m", "property": "surface energy and work function", "of": {"face": "(0 0 0 1)", "terminations": ["Al3Si2, with La3Ir at 2.19 Å beneath it as cut", "La3Ir, with Al3Si2 at 2.19 Å beneath it as cut"]}, "method": {"name": "r²SCAN on a slab", "program": "dft", "known_error": "In our r²SCAN tests, work functions were 0.2 eV too low on average and up to 0.7 (37 faces of 16 crystals), and five elements' mean surface energies within 21% of measurement; compounds' are untested."}, "notes": ["The surface stress is rough: in our test on one face of a metal, it went from 0.8 to 1.9 N/m with the mesh and the thickness.", "The cut breaks 19.7 La–Al (3.40 to 3.44 Å), 13.2 La–Si (3.09 Å) and 6.6 Ir–Al (2.71 Å) bonds per nm², for the two new faces together.", "The slab's two sides differ, so its energy and stress are their means, and any pair of numbers is in the order of the terminations.", "The slab is bare and stoichiometric. A learned potential (PET-OMat) chose its cut and starting positions, from which r²SCAN relaxed it, with its middle held. A reconstruction may have been missed, and no other thickness was tried.", "The values leave out spin–orbit coupling."], "structure": {"cell": {"a": 7.255, "c": 4.374}, "sites": [["La", "3f", 0.4135, 0, 0], ["Ir", "1a", 0, 0, 0], ["Al", "3g", 0.7805, 0, 0.5], ["Si", "2d", "1/3", "2/3", 0.5]], "relaxed_in": "r²SCAN", "starting_structure": "a calculated one from the Alexandria database", "slab": {"atoms": 27, "thickness_A": 13.1, "surface_cell": {"a": 7.25, "b": 7.25, "gamma": 120.0}}}, "values": {"mean_surface_energy_J_per_m2": 1.65, "work_function_eV": [4.83, 2.89], "mean_tensile_surface_stress_averaged_over_directions_N_per_m": 2.4, "outer_atoms_move_out_from_slab_middle_A": [{"Al": -0.1, "Si": -0.02}, {"La": 0.12, "Ir": -0.37}]}, "ground_state": {"method": "r²SCAN", "program": "dft", "energy_above_hull_meV_per_atom": 46, "magnetic_order": "none"}, "run_times": {"this_property": ["The learned potential PET-OMat, first guess at the structure, which DFT may not use (9 atoms): 10 s on 4 vCPUs (AMD EPYC).", "The learned potential PET-OMat, screening and relaxations of candidate slabs, 3 runs (at most 112 atoms): from 38 s (1 face) to 3.2 min (11 faces) on 16 vCPUs (AMD EPYC), summing to 4.8 min.", "r²SCAN relaxation in a fixed cell, 3 runs (27 atoms, cell with vacuum): from 23 s (25 k-points, 6 steps) to 68 s (27 k-points, 7 steps) on 16 vCPUs, summing to 2.3 min.", "r²SCAN single point, 3 runs (27 atoms, cell with vacuum): from 30 s (64 k-points) to 37 s (65 k-points) on 16 vCPUs, summing to 1.7 min.", "r²SCAN single point, 3 runs (9 atoms): from 69 s (960 k-points) to 4.1 min (1,170 k-points) on 4 vCPUs (Intel Xeon), summing to 9.3 min.", "Together these used 3.0 vCPU-hours.", "These runs were for 3 cuts of its faces together."]}}